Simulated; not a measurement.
{"formula": "RaNiH4", "space_group": "Cmcm", "property": "electric field gradients and quadrupole couplings", "method": {"name": "r²SCAN", "program": "our DFT code", "known_error": "In our tests on 74 crystals, 83 quadrupole couplings of various elements lay typically 10% from the measured ones, and within 25% four times in five, though small ones can be far off."}, "notes": ["The gradients are for atoms at rest. Vzz is the tensor's principal value of largest size. A coupling is the size of eQVzz/h, for the isotope's tabulated quadrupole moment Q (Stone, IAEA, INDC(NDS)-0833, 2021). A site's number counts its element's sites in the structure's order.", "The gradient at Ni is less sure than the known error says. In our repeats of gradients over 0.3 × 10²¹ V/m² that passed our other checks, our DFT code's and VASP's sizes differed by over a quarter at 17 of 48 sites of Ni and 12 of 44 of Ir, against 4% of all others.", "We haven't compared a gradient at Ra with measurement, so the known error doesn't cover it.", "Our tests had no ²H.", "The values leave out spin–orbit coupling.", "The remaining notes are on the crystal's structure and ground state.", "Nearly all the compounds of Ra from which the hull is built are copies of like elements' compounds, so a missing competing phase is likelier than usual."], "caution": "Some of these results are doubtful; see the notes after them.", "values": {"sites": {"Ra": {"Vzz_1e21_V_per_m2": 14.9, "asymmetry": 0.31}, "Ni": {"Vzz_1e21_V_per_m2": 12.8, "asymmetry": 0.67, "isotope": "61Ni", "quadrupole_coupling_size_MHz": 50.3, "highest_NQR_line_MHz": 27.0}, "H1": {"Vzz_1e21_V_per_m2": -0.55, "asymmetry": 0.89, "Vzz_axis": "along a", "isotope": "2H", "quadrupole_coupling_size_MHz": 0.038, "highest_NQR_line_MHz": 0.037}, "H2": {"Vzz_1e21_V_per_m2": 0.66, "asymmetry": 0.18, "Vzz_axis": "towards a neighbouring Ni", "isotope": "2H", "quadrupole_coupling_size_MHz": 0.046, "highest_NQR_line_MHz": 0.036}}}, "structure": {"cell": {"a": 5.44, "b": 11.084, "c": 4.9}, "sites": [["Ra", "4c", 0, 0.1403, 0.25], ["Ni", "4c", 0, 0.4487, 0.25], ["H", "8f", 0, 0.4241, 0.5711], ["H", "8g", 0.25, 0.871, 0.25]], "relaxed_in": "r²SCAN", "starting_structure": "a guess, made by putting other elements into another crystal's structure, with its cell estimated from like compounds, by learned potentials and a fit to DFT's volumes"}, "ground_state": {"method": "r²SCAN", "program": "our DFT code", "energy_above_hull_meV_per_atom": 26, "magnetic_order": "none"}, "notes_on_the_results": {"notes": ["At Ra and Ni, a coarser mesh of k-points may change the gradient by up to a quarter, or by 0.04 × 10²¹ V/m² where it is small.", "Where the asymmetry is near 1, Vzz's sign and axis say little."]}, "run_times": {"this_property": ["Our DFT code, r²SCAN single point with electric field gradients (12 atoms, 1,280 k-points): 10 s on 16 vCPUs (Intel Xeon).", "Our DFT code, r²SCAN single point with electric field gradients (12 atoms, 600 k-points): 27 s on 4 vCPUs (Intel Xeon).", "Together these used 4.5 vCPU-minutes."]}}